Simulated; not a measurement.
{"material": "amorphous SiO₂/largely crystalline HfO₂ with an oxide layer of 75% Be and 25% Tb", "family": "dipole layers between amorphous silica and largely crystalline hafnia", "design": {"dopant": "Be", "codopant": "Tb", "share": 25}, "added_cations_1e14_per_cm2": {"Be": 5.44, "Tb": 1.81}, "method": "Learned potentials made this structure. NEP89 quenched the two films, and PET-MAD relaxed them, and then, with every mass set to 25 u, melted the middle of the stack at 5000 K, held it at 3200 K for 4.5 ps, cooled it to 1400 K in 9 ps and then to 100 K, and relaxed it. r²SCAN in our DFT code at 500 eV (PAW, Γ point, dipole correction) then relaxed it for up to 12 steps, towards 0.12 eV/Å. Atoms tagged 0 stayed where the potentials put them, and those tagged 2 moved as one body. The undoped stacks' and crystalline oxides' values were calculated beforehand in our DFT code, with the same PAW files. A threshold shift is the vacuum step of a blank, which is the same stack with a layer of HfO₂, less this stack's. The learned potential is poor for open 4f shells, so it melted Y in place of Tb, and only the DFT relaxation tells the two apart. There Tb is trivalent, with its 4f electrons held in the core, so their levels are left out of the gap.", "check_against_measurements": "This method missed its check: for six elements, differences between mean shifts were 0.32 V off, where 0.25 was allowed and predicting no change gives 0.44. That supports a large change's direction, and not its size. The other quantities are unchecked. No measured shift was compared for Be. No measured shift was compared for Tb.", "limits": "There is no silicon channel, gate metal or fixed charge, and the layer was put at the interface by hand. The potentials have no explicit long-range electrostatics. PET-MAD's energies favour large dipoles more than r²SCAN's do, so it probably exaggerates differences between layers. The slab's free faces can set its gap. The melt's height is fixed by an assumed volume for each oxide, which the added thickness mostly repeats.", "note": "This is one small glass. Its step scatters from glass to glass by 0.6 to 1.2 V, depending on the layer, so only the mean of many is a prediction. A state's shares are as our DFT code divides it among the atoms, and another division would give other shares.", "caution": "Some of these results are doubtful; see the notes after them.", "zero_of_the_shifts": "The blank only adds HfO₂ to HfO₂, which should shift nothing, yet its vacuum step lies 0.26 ± 0.05 V from that of the stack with no layer, for an unknown cause. So the zero of these shifts is unsure by about that much, and those from the blank were mostly more negative than the measured ones. This layer's mean shift is negative from the blank and positive from the stack with no layer, so the calculation doesn't show which way it moves a threshold.", "threshold_shift_of_all_cells_V": {"mean": -0.131, "standard_error": 0.073, "cells": 128, "mean_from_the_stack_with_no_layer": 0.133}, "r2SCAN": {"vacuum_step_hafnia_less_silica_eV": -1.364, "slab_gap_eV": 4.247, "highest_filled_state_shares": {"O": 0.95, "Si": 0.0, "Hf": 0.05, "Be": 0.0, "Tb": 0.0}, "lowest_empty_state_shares": {"O": 0.43, "Si": 0.0, "Hf": 0.52, "Be": 0.01, "Tb": 0.04}, "threshold_shift_V": 0.013, "largest_force_left_eV_per_angstrom": 0.064, "dopants": {"Be": {"effective_coordination_number": 3.12, "oxygen_bond_angstrom": 1.552, "share_of_its_oxygens_on_Si": 0.25, "share_of_its_oxygens_on_Hf": 0.75}, "Tb": {"effective_coordination_number": 5.39, "oxygen_bond_angstrom": 2.343, "share_of_its_oxygens_on_Si": 0.08, "share_of_its_oxygens_on_Hf": 1.0}}, "Si_O_Si_bridges": 44, "oxygens_on_one_Si": 8, "O_O_bonds": 0}, "structure_from_the_learned_potentials": {"cell_angstrom": [10.5, 10.5, 28.0], "elements": "O O O O Si O O Si O Si O Si O O O O O Si Si O O Si Si Si O Si O O O Si O O O Si Si O O O Si O Si O O Si O Si O O Si O O O O O Si O O O O O O Si O Si Si O O O Si O O Si O O Hf O O O O O Hf O Hf Hf O O O Hf Hf O Hf Hf O O Hf Hf O O O O O O O O O Hf O O Hf Hf O O O O O O O Hf O O O Hf Hf Hf O Hf Hf O O O Hf O O O Hf O O O Hf O Hf O Hf O Be O O Be Tb Be Be O O O O O Be O Tb O Be", "tags": "11101010110011101010101001111111010100000111000000000001100111001111000111221212221211212222211111112212122121221211212111211122221221122111212211111111111111111", "positions_angstrom": [[2.476, 5.642, 11.821], [7.644, 8.148, 9.936], [9.786, 1.91, 12.32], [5.884, 2.443, 5.639], [0.668, 1.464, 11.659], [0.564, 1.267, 5.554], [7.278, 1.67, 12.283], [8.22, 1.629, 8.439], [8.842, 5.973, 9.475], [2.992, 5.958, 10.31], [4.979, 0.571, 7.404], [3.121, 4.092, 7.821], [6.594, 8.606, 12.586], [0.336, 8.863, 9.903], [6.635, 3.854, 14.554], [8.508, 2.124, 5.399], [9.066, 9.174, 11.85], [9.2, 8.319, 6.016], [1.591, 8.245, 9.113], [8.0, 7.351, 5.41], [5.451, 0.6, 10.082], [5.835, 0.018, 8.657], [7.801, 8.158, 11.578], [1.862, 1.843, 8.916], [3.276, 1.653, 5.77], [4.317, 8.025, 9.097], [8.296, 2.045, 9.963], [3.318, 4.751, 9.3], [10.392, 5.265, 11.558], [1.005, 6.066, 12.435], [8.009, 4.176, 11.384], [1.732, 6.717, 9.618], [7.012, 6.582, 7.687], [8.877, 5.493, 11.038], [3.934, 6.487, 6.308], [3.022, 8.972, 9.417], [9.583, 1.3, 7.636], [5.411, 6.386, 5.614], [4.66, 1.943, 6.588], [0.157, 7.94, 5.367], [6.974, 6.236, 6.086], [0.91, 10.352, 11.915], [3.235, 1.946, 9.87], [7.319, 2.77, 11.034], [1.915, 0.639, 7.824], [9.534, 1.0, 6.032], [1.792, 3.168, 7.953], [2.84, 7.321, 5.449], [8.152, 7.243, 8.647], [7.395, 0.229, 8.251], [2.162, 9.77, 5.563], [4.149, 7.168, 7.75], [7.429, 4.682, 5.767], [3.195, 5.057, 6.534], [1.643, 8.293, 5.946], [4.586, 1.557, 12.291], [4.315, 6.939, 10.321], [9.048, 9.944, 5.765], [7.467, 2.858, 7.681], [8.242, 6.656, 11.979], [5.78, 3.045, 10.554], [5.784, 8.078, 13.983], [4.41, 3.12, 7.678], [1.981, 0.748, 6.179], [4.624, 1.857, 10.707], [0.712, 1.724, 10.04], [5.576, 8.938, 8.787], [1.809, 2.23, 12.505], [7.337, 3.072, 6.073], [9.196, 7.953, 7.619], [1.437, 8.235, 7.543], [0.156, 8.996, 11.516], [6.484, 8.704, 15.366], [0.606, 8.811, 18.957], [2.294, 0.635, 22.205], [0.542, 7.033, 22.63], [3.41, 3.526, 14.725], [2.297, 9.881, 20.621], [7.811, 8.53, 18.862], [5.795, 9.889, 20.618], [9.293, 0.636, 22.203], [5.794, 7.362, 20.818], [9.394, 9.683, 18.415], [5.794, 0.638, 22.202], [0.374, 2.794, 15.617], [4.252, 8.645, 13.948], [5.794, 2.112, 20.812], [7.427, 0.023, 15.671], [7.545, 8.475, 21.101], [7.545, 4.593, 22.575], [5.794, 5.888, 22.206], [0.546, 3.221, 21.103], [4.045, 4.592, 22.578], [0.856, 5.645, 13.995], [2.432, 5.057, 18.621], [0.285, 2.176, 17.576], [1.442, 8.058, 15.568], [8.831, 0.319, 14.184], [5.02, 4.935, 16.132], [9.345, 5.774, 16.214], [0.544, 4.591, 22.575], [9.295, 7.357, 20.809], [1.236, 0.507, 17.556], [7.547, 7.035, 22.628], [3.631, 9.223, 16.8], [7.545, 3.225, 21.101], [2.294, 7.354, 20.815], [3.952, 3.545, 19.026], [4.043, 8.473, 21.105], [9.134, 5.475, 18.264], [7.545, 9.843, 22.576], [0.543, 9.841, 22.572], [7.047, 2.914, 18.891], [2.294, 2.104, 20.814], [4.075, 8.541, 19.102], [9.124, 3.644, 17.57], [4.042, 7.034, 22.633], [5.549, 4.534, 18.187], [9.295, 2.107, 20.814], [1.054, 0.172, 14.717], [4.195, 6.01, 18.417], [0.812, 6.294, 15.912], [4.044, 3.224, 21.103], [2.832, 9.486, 15.066], [3.493, 1.011, 15.069], [2.557, 9.774, 18.487], [2.294, 5.884, 22.207], [5.794, 4.64, 20.62], [4.044, 1.784, 22.629], [4.046, 9.842, 22.578], [5.129, 2.512, 15.194], [7.543, 1.786, 22.627], [9.292, 9.885, 20.618], [2.324, 5.08, 16.529], [5.561, 1.275, 18.693], [9.295, 4.634, 20.617], [0.544, 1.782, 22.633], [1.001, 3.41, 18.896], [1.916, 2.062, 14.438], [9.172, 1.209, 18.34], [9.294, 5.887, 22.201], [5.897, 6.494, 14.097], [0.545, 8.47, 21.1], [2.296, 4.633, 20.622], [10.072, 10.331, 15.044], [3.744, 0.804, 18.854], [0.61, 6.077, 18.153], [5.92, 1.153, 12.885], [8.738, 3.709, 15.279], [8.663, 1.092, 12.866], [8.12, 2.371, 17.828], [9.29, 9.759, 16.359], [0.776, 7.698, 12.281], [6.41, 10.397, 17.543], [7.806, 1.988, 16.28], [5.258, 2.535, 17.122], [3.544, 4.678, 15.722], [6.072, 0.899, 14.398], [5.73, 8.156, 17.824], [7.154, 5.841, 18.137], [5.918, 5.217, 14.835]]}, "structure_after_r2SCAN": {"cell_angstrom": [10.5, 10.5, 28.0], "elements": "O O O O Si O O Si O Si O Si O O O O O Si Si O O Si Si Si O Si O O O Si O O O Si Si O O O Si O Si O O Si O Si O O Si O O O O O Si O O O O O O Si O Si Si O O O Si O O Si O O Hf O O O O O Hf O Hf Hf O O O Hf Hf O Hf Hf O O Hf Hf O O O O O O O O O Hf O O Hf Hf O O O O O O O Hf O O O Hf Hf Hf O Hf Hf O O O Hf O O O Hf O O O Hf O Hf O Hf O Be O O Be Tb Be Be O O O O O Be O Tb O Be", "tags": "11101010110011101010101001111111010100000111000000000001100111001111000111221212221211212222211111112212122121221211212111211122221221122111212211111111111111111", "positions_angstrom": [[2.475, 5.673, 11.8], [7.663, 8.18, 9.908], [9.803, 2.043, 12.254], [5.884, 2.443, 5.639], [0.686, 1.559, 11.634], [0.564, 1.267, 5.554], [7.263, 1.796, 12.233], [8.22, 1.629, 8.439], [8.855, 5.995, 9.459], [3.002, 5.985, 10.293], [4.979, 0.571, 7.404], [3.121, 4.092, 7.821], [6.656, 8.811, 12.5], [0.386, 8.982, 9.858], [6.634, 4.165, 14.402], [8.508, 2.124, 5.399], [9.116, 9.261, 11.78], [9.2, 8.319, 6.016], [1.622, 8.295, 9.102], [8.0, 7.351, 5.41], [5.454, 0.621, 10.073], [5.835, 0.018, 8.657], [7.846, 8.261, 11.539], [1.862, 1.843, 8.916], [3.276, 1.653, 5.77], [4.337, 8.031, 9.089], [8.299, 2.101, 9.946], [3.307, 4.767, 9.293], [10.384, 5.314, 11.523], [1.005, 6.149, 12.36], [7.968, 4.27, 11.348], [1.747, 6.77, 9.622], [7.012, 6.582, 7.687], [8.869, 5.565, 11.024], [3.934, 6.487, 6.308], [3.06, 9.0, 9.4], [9.583, 1.3, 7.636], [5.411, 6.386, 5.614], [4.66, 1.943, 6.588], [0.157, 7.94, 5.367], [6.974, 6.236, 6.086], [0.951, 10.449, 11.92], [3.233, 1.944, 9.843], [7.299, 2.86, 10.968], [1.915, 0.639, 7.824], [9.534, 1.0, 6.032], [1.792, 3.168, 7.953], [2.84, 7.321, 5.449], [8.152, 7.243, 8.647], [7.395, 0.229, 8.251], [2.162, 9.77, 5.563], [4.149, 7.168, 7.75], [7.429, 4.682, 5.767], [3.195, 5.057, 6.534], [1.643, 8.293, 5.946], [4.58, 1.666, 12.25], [4.336, 6.947, 10.31], [9.048, 9.944, 5.765], [7.467, 2.858, 7.681], [8.27, 6.752, 11.968], [5.768, 3.095, 10.456], [5.811, 8.393, 13.899], [4.41, 3.12, 7.678], [1.981, 0.748, 6.179], [4.628, 1.897, 10.662], [0.694, 1.746, 10.009], [5.597, 8.939, 8.779], [1.823, 2.406, 12.402], [7.337, 3.072, 6.073], [9.196, 7.953, 7.619], [1.437, 8.235, 7.543], [0.201, 9.1, 11.466], [6.526, 9.016, 15.275], [0.706, 9.415, 18.796], [2.377, 1.231, 22.046], [0.625, 7.63, 22.47], [3.398, 3.883, 14.605], [2.381, 10.478, 20.462], [7.898, 8.983, 18.764], [5.878, 10.485, 20.458], [9.376, 1.232, 22.044], [5.878, 7.958, 20.659], [9.443, 10.186, 18.302], [5.877, 1.235, 22.042], [0.388, 3.235, 15.482], [4.317, 9.031, 13.807], [5.877, 2.708, 20.652], [7.465, 0.365, 15.594], [7.629, 9.072, 20.942], [7.628, 5.19, 22.415], [5.877, 6.485, 22.047], [0.629, 3.818, 20.944], [4.129, 5.189, 22.418], [0.815, 5.771, 13.921], [2.521, 5.668, 18.459], [0.345, 2.736, 17.459], [1.438, 8.395, 15.177], [8.833, 0.464, 14.068], [5.033, 5.238, 15.984], [9.342, 6.235, 16.013], [0.628, 5.188, 22.415], [9.378, 7.953, 20.649], [1.449, 1.183, 17.385], [7.631, 7.632, 22.469], [3.496, 9.595, 16.633], [7.628, 3.822, 20.941], [2.378, 7.951, 20.656], [3.961, 4.147, 18.848], [4.126, 9.07, 20.946], [9.168, 5.984, 18.035], [7.628, 10.44, 22.417], [0.626, 10.437, 22.412], [7.115, 3.391, 18.712], [2.378, 2.701, 20.654], [4.18, 9.129, 18.952], [9.136, 4.134, 17.387], [4.126, 7.63, 22.474], [5.606, 4.942, 17.994], [9.379, 2.704, 20.654], [1.052, 0.556, 14.627], [4.325, 6.557, 18.181], [0.83, 6.688, 15.727], [4.127, 3.821, 20.944], [2.841, 9.863, 14.864], [3.499, 1.378, 14.95], [2.644, 10.354, 18.324], [2.377, 6.481, 22.047], [5.877, 5.236, 20.46], [4.127, 2.381, 22.47], [4.129, 10.439, 22.419], [5.114, 2.852, 15.108], [7.627, 2.382, 22.467], [9.375, 10.481, 20.459], [2.384, 5.544, 16.388], [5.724, 1.639, 18.622], [9.379, 5.23, 20.458], [0.628, 2.379, 22.473], [1.024, 4.032, 18.752], [1.908, 2.421, 14.343], [9.261, 1.704, 18.198], [9.377, 6.484, 22.041], [5.844, 6.808, 14.004], [0.629, 9.067, 20.941], [2.38, 5.23, 20.463], [10.099, 10.618, 14.936], [3.884, 1.347, 18.745], [0.636, 6.636, 17.924], [5.911, 1.333, 12.871], [8.782, 4.123, 15.087], [8.657, 1.26, 12.787], [8.194, 2.831, 17.645], [9.369, 10.129, 16.288], [0.808, 7.771, 12.178], [6.504, 10.752, 17.445], [7.92, 2.36, 16.122], [5.334, 2.89, 17.025], [3.553, 5.048, 15.569], [6.079, 1.214, 14.387], [5.815, 8.444, 17.731], [7.178, 6.32, 17.945], [5.914, 5.51, 14.684]]}, "notes_on_the_results": {"known_limit": "Where our DFT code holds a lanthanide's 4f shell in the core, it uses pslibrary's PAW files with an added f projector. That projector was set by agreement with VASP, so a repeat in VASP isn't wholly independent. "}, "run_times": ["melt and quench of 2 cells with the learned potential PET-MAD, 64 runs (161 atoms): 2,638 to 6,477 s each on 4 vCPUs (AMD EPYC, Intel Xeon).", "r²SCAN relaxation in our DFT code, 128 runs (161 atoms): 132 to 972 s each on 16 vCPUs (AMD EPYC, Intel Xeon).", "HSE06 single point in our DFT code, 4 runs (161 atoms): 801 to 875 s each on 16 vCPUs (AMD EPYC, Intel Xeon)."]}